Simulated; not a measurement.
{"formula": "La4Si2O7S3", "space_group": "I4_1/amd", "property": "band gap under pressure", "method": {"name": "r²SCAN, from cells of slightly less and more volume with the shape and atoms relaxed, at 0 K", "program": "dft", "known_error": "In our tests of r²SCAN on nine mostly stiff crystals without moments, the gap's dE/d ln V was on average 1.0 eV from the measured one and its dE/dP 7 meV per GPa, though a soft crystal's error per GPa can be many times that."}, "notes": ["The remaining notes are on the crystal's structure and ground state.", "The gap in r²SCAN is typically 20 to 30% too narrow, by our tests."], "structure": {"origin_choice": 2, "cell": {"a": 12.159, "c": 14.443}, "sites": [["La", "16g", 0.1709, 0.4209, 0.875], ["La", "16h", 0, 0.0124, 0.3424], ["Si", "16h", 0, 0.1266, 0.0977], ["O", "8e", 0, 0.25, 0.1435], ["O", "16h", 0, 0.0264, 0.1742], ["O", "32i", 0.1164, 0.11, 0.044], ["S", "4a", 0, 0.75, 0.125], ["S", "4b", 0, 0.25, 0.375], ["S", "16f", 0.3506, 0, 0]], "relaxed_in": "r²SCAN", "starting_structure": "a measured one from the Crystallography Open Database"}, "values": {"gap_slope_with_pressure_meV_per_GPa": 14.9, "gap_slope_with_log_volume_eV": -1.67, "least_direct_gap_slope_with_log_volume_eV": -1.68, "hydrostatic_bulk_modulus_GPa": 113}, "ground_state": {"method": "r²SCAN", "program": "dft", "energy_above_hull_meV_per_atom": 0, "band_gap_eV": 2.98, "magnetic_order": "none"}, "notes_on_the_results": {"notes": ["With 2% less and more volume (steps of 0.02 in ln V), and the shape and atoms relaxed, the pressure changes by +2.35 and −2.15 GPa, which is a bulk modulus of 113 GPa. Each 1% of volume changes a by 0.33% and c by 0.34%.", "The r²SCAN gap changes by +31 meV when squeezed and by −36 meV when stretched, so dE/d ln V is −1.67 eV and dE/dP is 14.9 meV per GPa.", "The least direct gap changes by +31 meV when squeezed and by −36 meV when stretched, so its dE/d ln V is −1.68 eV and its dE/dP is 14.9 meV per GPa."]}, "run_times": {"this_property": ["r²SCAN relaxation in a fixed cell, 5 runs (64 atoms, 45 k-points): from 34 s (1 step) to 1.7 min (4 steps) on 16 vCPUs (AMD EPYC), summing to 5.3 min.", "r²SCAN single point with band energies, 3 runs (64 atoms, 2×2×2 k-mesh, bands at 12 k-points): 26 to 29 s each on 16 vCPUs (AMD EPYC), summing to 82 s.", "Together these used 1.8 vCPU-hours."]}}